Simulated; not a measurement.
{"formula": "V3Sn", "space_group": "Pm-3n", "property": "Raman spectrum", "method": {"name": "harmonic modes at Γ, from force constants by displacements in r²SCAN", "program": "The DFT code, with our own scripts for the modes and their symmetries", "known_error": "In our tests on 8 metals, half of 23 measured Raman lines were met within 2.1%, but three were 13 to 15% off."}, "notes": ["The lines' areas aren't calculated.", "The magnetic order has less symmetry than the atoms, and the modes are averaged over its domains, so any splitting that it causes is left out.", "Scattering by magnons is left out.", "The k-points can move a metal's low modes far: in our tests a denser mesh raised one by half in one metal, and made a large imaginary one real in another.", "The values leave out spin–orbit coupling.", "The remaining notes are on the crystal's structure and ground state.", "r²SCAN can give a metal moments that are too large, or that the real one lacks, and can choose the wrong order.", "r²SCAN's large moments on V made several metals' volumes over 5% too large in our tests."], "caution": "Some of these results are doubtful; see the notes after them.", "structure": {"cell": {"a": 5.027}, "sites": [["V", "6c", 0.25, 0, 0.5], ["Sn", "2a", 0, 0, 0]], "relaxed_in": "r²SCAN", "starting_structure": "a measured one from the Crystallography Open Database"}, "values": {"lines_allowed_by_symmetry": 2, "strongest_line_cm-1": null, "strongest_line_percent_of_area": null, "strongest_line_efficiency_1e-9_per_cm_per_sr": null, "total_efficiency_1e-9_per_cm_per_sr": null, "lines": [{"frequency_cm-1": 224, "symmetry": "T2g", "kinetic_energy_and_motion": "V 100%"}, {"frequency_cm-1": 248, "symmetry": "Eg", "kinetic_energy_and_motion": "V 100%"}], "optical_modes_by_where_symmetry_allows_them": {"Raman": "Eg + T2g", "infrared": "2T1u", "neither Raman nor infrared": "A2g + T1g + 2T2u"}}, "ground_state": {"method": "r²SCAN", "program": "dft", "energy_above_hull_meV_per_atom": 0, "magnetic_order": "antiferromagnetic"}, "notes_on_the_results": {"notes": ["In r²SCAN the crystal has no gap, so any laser would be in resonance.", "A separate calculation of its harmonic spectrum, by frozen waves, found no imaginary mode at its own wavevectors.", "The remaining notes are on the crystal's structure and ground state.", "In its magnetic order, a distortion strains the crystal by up to 0.3% and shifts atoms by up to 0.04 Å, which is averaged out in the structure that is given.", "Spin–orbit coupling takes the ground state's density of states at the Fermi level from 0.18 to 0.30 per eV per atom."]}, "run_times": {"this_property": ["r²SCAN finite-difference Γ-point phonons with their ground state (8 atoms, 686 k-points, spin-polarised): 8.4 min on 16 vCPUs (AMD EPYC)."]}}